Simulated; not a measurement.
{"formula": "SrSiF6", "space_group": "R-3m", "property": "Bader charges", "method": {"name": "r²SCAN, with Bader's analysis of the density", "program": "our DFT code", "known_error": "In our tests on over 100 crystals, our DFT code's and VASP's mean charges of an element differed by 0.01 e in the median, and by about 0.3 e at most, in perchlorates, where our DFT code's match a calculation with all the electrons."}, "notes": ["A Bader charge is not an oxidation state: in a salt it's usually smaller, and in an alloy it also counts how the atoms share the space.", "Our own script averages the atoms' charges, and gives any maximum of the density on a bond between two like atoms of a non-metal or metalloid to those atoms.", "The remaining notes are on the crystal's structure and ground state.", "The gap of a halide in r²SCAN is typically 25 to 35% too narrow, by our tests."], "caution": "The crystal's structure or ground state is in some doubt; see the notes after the results.", "values": {"mean_charges_e": {"Sr": 1.79, "Si": 3.42, "F": -0.87}, "mean_basin_volumes_Å3": {"Sr": 16.1, "Si": 2.3, "F": 12.5}}, "structure": {"cell": {"a": 6.968, "c": 6.643}, "sites": [["Sr", "3a", 0, 0, 0], ["Si", "3b", 0, 0, 0.5], ["F", "18h", 0.1129, 0.8871, 0.651]], "relaxed_in": "r²SCAN", "starting_structure": "a calculated one, made by putting other elements into a structure from the Materials Project or the Crystallography Open Database and relaxing it with the learned potential PET-OMat"}, "ground_state": {"method": "r²SCAN", "program": "our DFT code", "energy_above_hull_meV_per_atom": 0, "magnetic_order": "none"}, "notes_on_the_results": {"notes": ["The remaining notes are on the crystal's structure and ground state.", "Learned potentials relaxed some other structures of this formula and put them higher, and DFT didn't calculate them, so one may still be lower."]}, "run_times": {"this_property": ["Our DFT code, r²SCAN single point with Bader charges (8 atoms, 8×8×8 k-mesh): 8 s on 4 vCPUs (AMD EPYC)."]}}